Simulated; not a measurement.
{"formula": "Hf3Mn2Au", "space_group": "P4/mmm", "property": "Bader charges", "method": {"name": "r²SCAN, with Bader's analysis of the density", "program": "our DFT code", "known_error": "In our tests on over 100 crystals, our DFT code's and VASP's mean charges of an element differed by 0.01 e in the median, and by about 0.3 e at most, in perchlorates, where our DFT code's match a calculation with all the electrons."}, "notes": ["Sites are numbered by element in the order of the structure's list, and are given only where an element's atoms differ by 0.05 e or more.", "A Bader charge is not an oxidation state: in a salt it's usually smaller, and in an alloy it also counts how the atoms share the space.", "Our own script averages the atoms' charges, and gives any maximum of the density on a bond between two like atoms of a non-metal or metalloid to those atoms.", "Electrons between the atoms, as in an electride, count as an atom's unless the density has a maximum there.", "The values leave out spin–orbit coupling.", "The remaining notes are on the crystal's structure and ground state.", "r²SCAN can give a metal moments that are too large, or that the real one lacks, and can choose the wrong order.", "r²SCAN's large moments on Mn made several metals' volumes over 5% too large in our tests."], "structure": {"cell": {"a": 3.243, "c": 10.38}, "sites": [["Hf", "1a", 0, 0, 0], ["Hf", "2g", 0, 0, 0.3214], ["Mn", "2h", 0.5, 0.5, 0.1621], ["Au", "1d", 0.5, 0.5, 0.5]], "relaxed_in": "r²SCAN", "starting_structure": "a calculated one from the Alexandria database"}, "values": {"mean_charges_e": {"Hf": 1.11, "Mn": -0.89, "Au": -1.55}, "charges_of_unlike_sites_e": {"Hf1": 0.94, "Hf2": 1.2}, "mean_basin_volumes_Å3": {"Hf": 16.1, "Mn": 18.3, "Au": 24.3}}, "ground_state": {"method": "r²SCAN", "program": "our DFT code", "energy_above_hull_meV_per_atom": 130, "magnetic_order": "antiferromagnetic"}, "run_times": {"this_property": ["Our DFT code, r²SCAN single point with Bader charges (12 atoms, 484 k-points, spin-polarised): 35 s on 16 vCPUs (AMD EPYC)."]}}